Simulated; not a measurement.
{"formula": "ZnIn3Ga3Ge2", "space_group": "P-62m", "property": "Bader charges", "method": {"name": "r²SCAN, with Bader's analysis of the density", "program": "our DFT code", "known_error": "In our tests on over 100 crystals, our DFT code's and VASP's mean charges of an element differed by 0.01 e in the median, and by about 0.3 e at most, in perchlorates, where our DFT code's match a calculation with all the electrons."}, "notes": ["A Bader charge is not an oxidation state: in a salt it's usually smaller, and in an alloy it also counts how the atoms share the space.", "Our own script averages the atoms' charges, and gives any maximum of the density on a bond between two like atoms of a non-metal or metalloid to those atoms.", "Electrons between the atoms, as in an electride, count as an atom's unless the density has a maximum there."], "values": {"mean_charges_e": {"Zn": -0.19, "In": 0.36, "Ga": 0.06, "Ge": -0.54}, "mean_basin_volumes_Å3": {"Zn": 17.0, "In": 22.6, "Ga": 18.9, "Ge": 22.6}}, "structure": {"cell": {"a": 7.127, "c": 4.244}, "sites": [["Zn", "1a", 0, 0, 0], ["In", "3f", 0.3998, 0, 0], ["Ga", "3g", 0.7516, 0, 0.5], ["Ge", "2d", "1/3", "2/3", 0.5]], "relaxed_in": "r²SCAN", "starting_structure": "a calculated one from the Alexandria database"}, "ground_state": {"method": "r²SCAN", "program": "our DFT code", "energy_above_hull_meV_per_atom": 133, "magnetic_order": "none"}, "run_times": {"this_property": ["Our DFT code, r²SCAN single point with Bader charges (9 atoms, 588 k-points): 58 s on 4 vCPUs (Intel Xeon)."]}}